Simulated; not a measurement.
{"formula": "Y2MgSnN", "space_group": "P4/mmm", "property": "orbital make-up of the electronic states", "method": {"name": "r²SCAN, with Löwdin's projections of the states", "program": "our DFT code", "known_error": "In our tests on 61 crystals, our DFT code and VASP agreed within 0.05 eV on a centre and 1 point on a share nine times in ten, but another choice of orbitals often changes a share by 10 to 60% of itself, and typically moves a centre by 0.1 eV, or by 0.3 for an early metal's d and 0.7 for a metal's p."}, "notes": ["Our DFT code projects the states on free atoms' orbitals, made orthogonal by Löwdin's method, and our own script averages over energy, so counts and shares are approximate.", "A shell's centre is the mean energy of the middle 80% of its filled states, over all its element's atoms, and its marks are the means around their 10% and 90% points. Its count includes its share of the bonds, so a formally empty shell has one too.", "What a shell has below the lowest energy that is counted, as in the 2s bands of N, O and F, is left out, so its count can be short.", "Energies are from the Fermi level, and states are counted down to −12 eV, or −17 for Sn 5s. A shell may have gaps between its marks, so its centre is a mean and needn't be a level. Weight in a distant band can pull a mark far out, and the centre too.", "Densities of states are of both spins, and are converged to about 5%, except beside narrow peaks and in dips. Those at the Fermi level are averaged over about 0.1 eV, so beside a steep edge they take in its tail.", "The rest of the states lies in shells that aren't named, such as most elements' outer s, or in no orbital, as between the atoms. Most metals' empty p shells aren't projected on, so their neighbours' counts and shares take in part of that weight.", "The d shell of Y is wide enough to take in part of the neighbours' states, so its weight in the filled states and at the Fermi level can be too high.", "These states are calculated without spin–orbit coupling, which would split Sn 5p."], "values": {"filled_shells": {"Y 4d": {"electrons_per_atom": 2.0, "centre_eV": -3.07, "lower_mark_eV": -6.5, "upper_mark_eV": -0.4}, "Sn 5s": {"electrons_per_atom": 1.4, "centre_eV": -8.27, "lower_mark_eV": -8.7, "upper_mark_eV": -6.3}, "Sn 5p": {"electrons_per_atom": 3.4, "centre_eV": -2.8, "lower_mark_eV": -4.6, "upper_mark_eV": -1.8}, "N 2p": {"electrons_per_atom": 4.4, "centre_eV": -4.28, "lower_mark_eV": -5.6, "upper_mark_eV": -2.9}}, "states_at_the_fermi_level_per_eV_per_atom": 0.39, "mean_states_per_eV_per_atom_in_ranges_from_the_fermi_level": {"−1.5 to 0 eV": 0.15, "−0.3 to 0 eV": 0.34, "0 to 0.3 eV": 0.46, "0 to 1.5 eV": 0.66}, "shares_at_the_fermi_level_percent": {"Y 4d": 71, "Sn 5p": 7, "N 2p": 5, "Sn 5s": 1, "the rest": 17}, "states_at_the_fermi_level_per_eV_per_atom_of_its_element": {"Y 4d": 0.68, "Sn 5s": 0.02, "Sn 5p": 0.13, "N 2p": 0.093}}, "structure": {"cell": {"a": 4.815, "c": 4.387}, "sites": [["Y", "2e", 0, 0.5, 0.5], ["Mg", "1a", 0, 0, 0], ["Sn", "1c", 0.5, 0.5, 0], ["N", "1b", 0, 0, 0.5]], "relaxed_in": "r²SCAN", "starting_structure": "a calculated one from the Alexandria database"}, "ground_state": {"method": "r²SCAN", "program": "our DFT code", "energy_above_hull_meV_per_atom": 126, "magnetic_order": "none"}, "notes_on_the_results": {"notes": ["Within 1.5 eV of the Fermi level the density of states, per eV and atom and averaged over about 0.1 eV, is highest (1.03) at +0.70 eV. Within 1.5 eV of the Fermi level it is lowest (0.017) at −1.05 eV."]}, "run_times": {"this_property": ["Our DFT code, r²SCAN single point with density of states (5 atoms, 8×8×8 k-mesh, 2,940-point k-mesh for the density of states): 24 s on 4 vCPUs (AMD EPYC)."]}}